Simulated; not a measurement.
{"formula": "Fr2PbPoSe", "space_group": "P2_1/m", "property": "Bader charges", "method": {"name": "r²SCAN+rVV10, with Bader's analysis of the density", "program": "our DFT code", "known_error": "In our tests on over 100 crystals, our DFT code's and VASP's mean charges of an element differed by 0.01 e in the median, and by about 0.3 e at most, in perchlorates, where our DFT code's match a calculation with all the electrons."}, "notes": ["A Bader charge is not an oxidation state: in a salt it's usually smaller, and in an alloy it also counts how the atoms share the space.", "Our own script averages the atoms' charges, and gives any maximum of the density on a bond between two like atoms of a non-metal or metalloid to those atoms.", "The values leave out spin–orbit coupling.", "The remaining notes are on the crystal's structure and ground state.", "Nearly all the compounds of Fr and Po from which the hull is built are copies of like elements' compounds, so a missing competing phase is likelier than usual.", "The ground state's two gaps alone don't show whether spin–orbit coupling has inverted the bands.", "Without spin–orbit coupling, the gap in r²SCAN+rVV10 of a compound of Pb, Bi or Po can be far wider than the real one, as it is in PbTe and Bi₂Te₃.", "With spin–orbit coupling a gap in r²SCAN+rVV10 is usually too narrow, unless the bands are inverted, so it needn't be nearer the real one than the gap without."], "structure": {"cell": {"a": 10.102, "b": 4.781, "c": 10.814, "beta": 102.89}, "sites": [["Fr", "2e", 0.1341, 0.25, 0.3842], ["Fr", "2e", 0.2872, 0.25, 0.8989], ["Pb", "2e", 0.5162, 0.25, 0.379], ["Po", "2e", 0.6307, 0.25, 0.7945], ["Se", "2e", 0.7743, 0.25, 0.3548]], "relaxed_in": "r²SCAN+rVV10", "starting_structure": "a guess, made by putting other elements into another crystal's structure, with its cell estimated from like compounds, by learned potentials and a fit to DFT's volumes"}, "values": {"mean_charges_e": {"Fr": 0.76, "Pb": 0.52, "Po": -0.91, "Se": -1.13}, "mean_basin_volumes_Å3": {"Fr": 46.7, "Pb": 32.7, "Po": 59.0, "Se": 44.7}}, "ground_state": {"method": "r²SCAN+rVV10", "program": "our DFT code", "energy_above_hull_meV_per_atom": 10, "magnetic_order": "none"}, "notes_on_the_results": {"notes": ["The basins leave out 10% of the cell, where the density is under 0.001 electrons per bohr³."]}, "run_times": {"this_property": ["Our DFT code, r²SCAN+rVV10 single point with Bader charges (10 atoms, 80 k-points): 23 s on 16 vCPUs (Intel Xeon)."]}}